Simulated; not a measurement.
{"formula": "La3Si4", "space_group": "Cmcm", "property": "plasma frequency and Fermi velocity", "method": {"name": "r²SCAN", "program": "The DFT code and BoltzTraP2 26.3.1", "known_error": "In our tests on 28 metals, its plasma frequencies missed the measured ones by 13% in the median and were mostly too high, most of all in the magnets Fe and FeSn, at 1.7 and 2.6 times the measured."}, "notes": ["BoltzTraP2 interpolated the bands from 303 irreducible k-points. The sums over the Fermi surface are at 300 K, without spin–orbit coupling. The plasma frequency is Drude's, unscreened. All electrons are taken to have one mean free path λ, which isn't calculated. Correlations that make electrons heavier are left out."], "caution": "The crystal's structure or ground state is in some doubt; see the notes after the results.", "values": {"plasma_frequency_eV": 2.52, "rms_fermi_velocity_1e5_m_per_s": 3.77, "resistivity_times_mean_free_path_1e-16_ohm_m2": 31.2, "lowest_plasma_frequency_eV": 1.91, "highest_plasma_frequency_eV": 3.29, "resistivity_times_mean_free_path_along_best_axis_1e-16_ohm_m2": 18.0, "resistivity_times_mean_free_path_along_worst_axis_1e-16_ohm_m2": 53.8}, "structure": {"cell": {"a": 4.304, "b": 11.092, "c": 14.184}, "sites": [["La", "4c", 0, 0.0111, 0.25], ["La", "8f", 0, 0.3108, 0.097], ["Si", "4a", 0, 0, 0], ["Si", "4c", 0, 0.7234, 0.25], ["Si", "8f", 0, 0.4025, 0.6084]], "relaxed_in": "r²SCAN", "starting_structure": "a guess, made by putting other elements into another crystal's structure, and relaxing or resizing it with learned potentials"}, "ground_state": {"method": "r²SCAN", "program": "dft", "energy_above_hull_meV_per_atom": 99, "magnetic_order": "none"}, "notes_on_the_results": {"notes": ["The plasma frequency is 3.29 eV along c, 2.16 along a and 1.91 along b, with a root mean square of 2.52. On their own k-mesh, these sums have 0.42 states per eV and atom at the Fermi level.", "The resistivity times λ is 18.0 × 10⁻¹⁶ Ω m² along c, 45.8 along a and 53.8 along b, with a harmonic mean of 31.2.", "The remaining notes are on the crystal's structure and ground state.", "The crystal lies 99 meV per atom above another structure of this formula, one from Alexandria in space group Immm."]}, "run_times": {"this_property": ["r²SCAN single point with band energies, 5 runs (14 atoms, 180 k-points): from 19 s (bands at 60 k-points) to 32 s (bands at 134 k-points) on 16 vCPUs (Intel Xeon), summing to 2.4 min.", "BoltzTraP2, band interpolation and Boltzmann transport, 3 runs (14 atoms): from 3 s (5 bands, 60 irreducible k-points) to 3 s (8 bands, 303 irreducible k-points) on 4 vCPUs (AMD EPYC), summing to 9 s.", "Together these used 39 vCPU-minutes."]}}